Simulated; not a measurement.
{"formula": "CeScO3", "space_group": "Pnma", "property": "magnetic ordering temperature, exchange couplings and magnons", "method": {"name": "r²SCAN+U (U = 1 eV on Ce) fit to collinear orders' energies, with a classical Monte Carlo", "program": "The DFT code and UppASD 6.0.2", "known_error": "Our tests had too few crystals with such spins to give its error."}, "notes": ["These values belong to the calculated collinear order, which may well not be the real one, and another order would have others.", "The couplings are from the energies of collinear orders, with the relaxed crystal held. 20 runs were made, in cells of up to 40 atoms. The k-meshes have 16 to 36 points.", "The Curie–Weiss temperature is much rougher than an ordering temperature, and can have the wrong sign where couplings compete.", "With the same couplings, quantum spins S would have mean-field and Curie–Weiss temperatures (S + 1)/S times as large as these classical ones.", "With a U the couplings and magnons may still be too strong. Classical spins order too low, which can hide that in the temperature.", "The remaining notes are on the crystal's structure and ground state.", "In our tests on UO₂, CeO₂ and CeF₃, the gap in r²SCAN+U was about 1 to 3 eV too narrow (against the measured gaps in Chen and Kaltsoyannis, J. Phys. Chem. C 126, 11426, 2022; Lukens et al., Chemical Science, 2023; and Itoh et al., Journal of Luminescence, 2009).", "r²SCAN+U can choose the wrong magnetic order, or give one to a crystal that really has none."], "caution": "The crystal's structure or ground state is in some doubt; see the notes after the results.", "values": {"neel_temperature_K": null}, "structure": {"cell": {"a": 5.808, "b": 8.049, "c": 5.626}, "sites": [["Ce", "4c", 0.0527, 0.25, 0.4877], ["Sc", "4a", 0, 0, 0], ["O", "4c", 0.4623, 0.25, 0.6045], ["O", "8d", 0.201, 0.5546, 0.6999]], "relaxed_in": "r²SCAN+U (U = 1 eV on Ce)", "starting_structure": "a calculated one from the Materials Project"}, "ground_state": {"method": "r²SCAN+U", "program": "dft", "energy_above_hull_meV_per_atom": 0, "magnetic_order": "antiferromagnetic", "kind_of_order_is_decided_in_this_method": false}, "notes_on_the_results": {"notes": ["Because of the f moments of Ce, none of the figures below is given as a value.", "They are fitted to E = −Σ J e·e over pairs of unit vectors, so a positive J favours parallel spins. There are 9 couplings, out to 6.8 Å, which take in those of longer bonds. Of the couplings, 1 is too small to tell from none, and taken as none. The fit misses the energies by 0.00 meV per spin, where those energies span 0.73 meV per spin. The spins are Ce 1.0 μB, by the orders' net moments. Spin–orbit coupling is left out, and the functional describes the f moments of Ce badly, so what follows may be far from the truth.", "The chief couplings in meV, each with the first atom's number of such neighbours and how their spins lie: Ce–Ce −0.27 (2 at 3.95 Å, opposed), −0.02 (2 at 4.07 Å, opposed), −0.02 (2 at 4.14 Å, opposed), −0.02 (4 at 5.42 Å, parallel), 0.00 (2 at 5.63 Å, parallel), +0.01 (4 at 6.04 Å, parallel), −0.03 (2 at 6.57 Å, opposed), −0.02 (2 at 6.83 Å, opposed).", "All of one atom's couplings add up to: Ce +0.66 meV. In such a sum each counts as positive where it favours this order. In the model, parallel spins lie 0.73 meV per spin above this order, with the structure held.", "In the model this order is stable against every small turn, so no spiral, canting or other order lies lower.", "In a classical Monte Carlo (UppASD) it orders at 1.4 K, against 2.6 K in mean field. The Curie–Weiss temperature is −3.1 K.", "Magnons, by UppASD's linear spin-wave theory without anisotropy: their band is 1.6 meV wide, and long waves travel at 0.67 km/s in the fastest direction and 0.31 in the slowest.", "The remaining notes are on the crystal's structure and ground state.", "Learned potentials relaxed some other structures of this formula and put them higher, and DFT didn't calculate them, so one may still be lower.", "The magnetic order is undecided, since the lowest states are too close to rank with confidence.", "The gap depends on the order: in r²SCAN+U and on the same k-points, another state, with a net moment of 0.5 μB per formula unit, has a gap that is 0.16 eV narrower."]}, "run_times": {"this_property": ["r²SCAN+U single point, 11 runs (spin-polarised): from 1.8 min (20 atoms, 36 k-points) to 5.3 min (40 atoms, 16 k-points) on 4 vCPUs (AMD EPYC), summing to 32 min.", "r²SCAN+U single point, 9 runs (40 atoms, spin-polarised): from 40 s (3×3×3 k-mesh) to 67 s (18 k-points) on 16 vCPUs (AMD EPYC), summing to 7.3 min.", "UppASD, classical Heisenberg Monte Carlo temperature scan with the model's ground state and spin waves (4 spins and 40 couplings per cell, supercells of some thousands of spins): 21 s on 16 vCPUs (AMD EPYC).", "Together these used 4.2 vCPU-hours."]}}